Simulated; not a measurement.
{"formula": "Er2SiO5", "space_group": "P2_1/c", "property": "lattice thermal conductivity", "of": {"temperature_K": 600}, "method": {"name": "the phonons' Boltzmann equation with three-phonon, four-phonon and isotope scattering, and wave-like tunnelling between branches, on forces from r²SCAN", "program": "Our DFT code, phono3py 4.13 and FourPhonon 1.3, with our own scripts for the force constants", "known_error": "In our test of r²SCAN near 300 K on 7 crystals with such strongly damped phonons, it was typically a factor of 1.4 from the measured value, and mostly too low."}, "notes": ["The conductivity is a mean over directions, for the perfect lattice as it is at 0 K, whether or not that survives to this temperature.", "The force constants were fitted to the forces in 70 randomly displaced supercells, with Born charges found by perturbation theory in our DFT code with r²SCAN.", "The strongest bonds set the cubic forces' share, which says little of a loosely held atom.", "The carriers' medians are weighted by the heat that each mode carries, and that of the free path needn't be the product of the other two. These medians follow whichever modes still carry the heat, so more scattering can raise them.", "Branches are counted from the lowest at each wavevector.", "The phonons' mesh has 175 wavevectors, and a listed mode's share of the heat is that of all its equivalent wavevectors together. The modes nearest Γ also stand for the longer waves that the mesh misses, so their shares, and those of the lowest frequencies, depend on the mesh. The four-phonon rates are sampled at random, so the lifetime and share of a mode that is scattered mostly that way can be far off.", "Tunnelling between branches is in the conductivity, and is left out of the shares of the heat and of the medians.", "The 4f levels of Er, which scatter phonons and hold heat in a real crystal, are left out.", "An element's sites are numbered in the order in which the structure lists them.", "Wavevectors q are in the reciprocal axes of the conventional cell.", "Our tests of these vibrations against measurement had no crystal with a partly filled 4f shell in the core.", "The remaining notes are on the crystal's structure and ground state.", "A real form can lie above another if it is made at high pressure or temperature. DFT can also misrank two forms, as r²SCAN puts rutile above anatase, and hcp Co above bcc.", "Er is calculated as trivalent, with its 4f electrons held in the core, so their moment and levels are left out. Its PAW file is pslibrary's, regenerated with an added f projector that was set by agreement with VASP.", "The gap in r²SCAN is usually too narrow, but the 4f levels that are left out, above all Pr's and Tb's, can really lie inside a wide gap, and make the real one narrower still."], "caution": "Some of these results are doubtful; see the notes after them.", "structure": {"cell": {"a": 8.989, "b": 6.757, "c": 6.625, "beta": 105.17}, "sites": [["Er", "4e", 0.0292, 0.1242, 0.2318], ["Er", "4e", 0.371, 0.1389, 0.0495], ["Si", "4e", 0.2992, 0.5905, 0.0224], ["O", "4e", 0.1131, 0.1187, 0.9365], ["O", "4e", 0.114, 0.6371, 0.9894], ["O", "4e", 0.2905, 0.0704, 0.3314], ["O", "4e", 0.3734, 0.0536, 0.7189], ["O", "4e", 0.3953, 0.7124, 0.5151]], "relaxed_in": "r²SCAN", "starting_structure": "a measured one from the Crystallography Open Database"}, "values": {"conductivity_W_per_m_K": 1.7, "conductivity_by_axis_W_per_m_K": {"a": 1.4, "b": 1.9, "c": 1.9}, "principal_conductivities_W_per_m_K": [1.4, 1.9, 1.9], "isotopically_pure_conductivity_W_per_m_K": 1.7, "conductivity_in_100_nm_grains_W_per_m_K": 1.6, "conductivity_by_axis_within_one_100_nm_grain_W_per_m_K": {"a": 1.3, "b": 1.7, "c": 1.7}, "frequency_below_which_heat_is_carried_in_100_nm_grains_cm-1": {"50%": 62, "90%": 415}, "percent_of_heat_by_the_lowest_three_branches_in_100_nm_grains": 61, "lattice_thermal_diffusivity_mm2_per_s": 0.56, "isochoric_heat_capacity_MJ_per_m3_K": 3.08, "heat_carriers": {"median_free_path_nm": 7.2, "median_speed_km_per_s": 2.6, "median_lifetime_ps": 2.8, "percent_of_heat_capacity_that_carries_half_the_heat": 0.65}, "frequency_below_which_heat_is_carried_cm-1": {"50%": 57, "90%": 378}, "percent_of_heat_by_frequency_cm-1": {"0 to 100": 73, "100 to 200": 12, "200 to 300": 3, "300 to 400": 3, "400 to 500": 3, "500 to 600": 3, "over 600": 4}, "percent_of_heat_by_branch": {"1": 19, "2": 29, "3": 17, "4": 3, "5": 1, "6": 1, "7 to 96": 29}, "modes_that_carry_the_most_heat": [{"branch": 2, "at": "q = (0, 1/5, 0)", "equivalent_wavevectors": 2, "frequency_cm-1": 33, "speed_km_per_s": 3.1, "lifetime_ps": 19, "percent_of_heat": 4.9}, {"branch": 3, "at": "q = (0, 1/5, 0)", "equivalent_wavevectors": 2, "frequency_cm-1": 57, "speed_km_per_s": 5.2, "lifetime_ps": 5.1, "percent_of_heat": 3.6}, {"branch": 3, "at": "q = (1/5, 0, 0)", "equivalent_wavevectors": 2, "frequency_cm-1": 40, "speed_km_per_s": 4.9, "lifetime_ps": 7.2, "percent_of_heat": 3.2}, {"branch": 2, "at": "q = (1/5, 1/5, 0)", "equivalent_wavevectors": 4, "frequency_cm-1": 38, "speed_km_per_s": 2.8, "lifetime_ps": 8.9, "percent_of_heat": 2.8}, {"branch": 2, "at": "q = (1/5, 0, −1/7)", "equivalent_wavevectors": 2, "frequency_cm-1": 31, "speed_km_per_s": 3.4, "lifetime_ps": 13, "percent_of_heat": 2.8}, {"branch": 2, "at": "q = (0, 0, 1/7)", "equivalent_wavevectors": 2, "frequency_cm-1": 23, "speed_km_per_s": 3.2, "lifetime_ps": 15, "percent_of_heat": 2.7}, {"branch": 3, "at": "q = (0, 0, 1/7)", "equivalent_wavevectors": 2, "frequency_cm-1": 41, "speed_km_per_s": 5.3, "lifetime_ps": 5.1, "percent_of_heat": 2.5}, {"branch": 1, "at": "q = (1/5, 0, −1/7)", "equivalent_wavevectors": 2, "frequency_cm-1": 31, "speed_km_per_s": 3.2, "lifetime_ps": 12, "percent_of_heat": 2.4}], "heat_capacity_weighted_anharmonic_linewidth_percent_of_frequency": 4.9, "cubic_forces_at_classical_thermal_displacements_percent_of_harmonic": 19, "four_phonon_percent_of_heat_carrying_phonons_scattering": 19, "tunnelling_percent_of_conductivity": 38}, "ground_state": {"method": "r²SCAN", "program": "our DFT code", "energy_above_hull_meV_per_atom": 14, "magnetic_order_without_4f_moments": "none"}, "notes_on_the_results": {"notes": ["The direction of the lowest principal value lies 9° from the normal to b and c.", "The conductivity would be 16% higher without four-phonon scattering, and unchanged in the relaxation-time approximation.", "Our own correction for the longest sound waves, which phono3py's mesh samples poorly, gives 11% of the conductivity.", "The grains' walls are taken to scatter every phonon. The conductivity in grains includes 0.66 W/(m K) of tunnelling, which was calculated again with the walls' scattering added to the modes' widths. The values by axis within one grain include tunnelling.", "Tunnelling isn't calculated again for the mean values without four-phonon scattering and with one isotope of each element, but is held at 0.65 W/(m K).", "By the fitted force constants, the lowest optical mode at Γ is 69 cm⁻¹, moving the atoms mostly along b, with 55% of its kinetic energy on Er (55% on Er2) and 36% on O (19% on O4 and 15% on O5); and the lowest mode of the waves that double the cell, at q = (1/2, 0, 0), is 29 cm⁻¹, moving the atoms mostly along c, with 83% of its kinetic energy on Er (45% on Er2 and 38% on Er1) and 13% on O. Under 40 cm⁻¹ the fit can be off by tens of cm⁻¹, and can hide a weak instability. A mode can be low because its atoms are heavy, so these shares needn't show which atom is held most loosely.", "At 600 K its phonons are strongly damped. Heat then also shifts their frequencies, which is left out, and can change the value by a third or more.", "A separate calculation of its harmonic spectrum, by frozen waves, found no imaginary mode at its own wavevectors.", "The remaining notes are on the crystal's structure and ground state.", "The crystal lies 14 meV per atom above another structure of this formula, one from the Materials Project in space group C2/c."]}, "run_times": {"this_property": ["Drawing of randomly displaced supercells: 6 s on 4 vCPUs (AMD EPYC).", "Our DFT code, r²SCAN single point, 74 runs: from 11 s (128 atoms, 2 k-points) to 61 s (160 atoms, 4 k-points) on 16 vCPUs, summing to 32 min.", "Our DFT code, r²SCAN DFPT permittivity and Born charges with their ground state (32 atoms, 24 k-points, 96-point k-mesh for the field's response in a reduced basis): 4.5 min on 16 vCPUs (Intel Xeon).", "phono3py and FourPhonon, phonon Boltzmann transport with three-phonon scattering and randomly sampled four-phonon processes, after a fit of force constants to given forces (32 atoms, 175 three-phonon q-points): 8.3 min on 16 vCPUs (Intel Xeon).", "Together these used 12 vCPU-hours."]}}